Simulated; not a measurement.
{"formula": "Li4(O2)9", "space_group": "P2_1/c", "property": "lattice thermal conductivity", "of": {"temperature_K": 600}, "method": {"name": "the phonons' Boltzmann equation by relaxation times, with three-phonon and isotope scattering but none by spins, and wave-like tunnelling between branches, on forces from r²SCAN", "program": "The DFT code and phono3py 4.13, with our own scripts for the force constants", "known_error": "In our tests near 300 K, some in PBEsol, crystals that were too anharmonic for this method or had imaginary modes came out at 0.3 to 4 times the measured value."}, "notes": ["The forces are those of the ferromagnetic state that was calculated, at 0 K. Heat that the spins carry is left out, and so is their scattering of phonons. That scattering would lower the lattice's part, above all where the spins are disordered. In our test at 300 K, MnF₂, MnO and MnTe, and NiO and Fe₂O₃ with a U, came out at 0.7 to 1.4 times their measured conductivities, but Cr₂O₃ at 3.4 times.", "An element's sites are numbered in the order in which the structure lists them.", "Wavevectors q are in the reciprocal axes of the conventional cell.", "The remaining notes are on the crystal's structure and ground state.", "Where the moments lie on non-metals, the gap in r²SCAN can be far narrower than a hybrid functional's.", "r²SCAN can choose the wrong magnetic order, or give one to a crystal that really has none."], "caution": "Some of these results are doubtful; see the notes after them.", "values": {"conductivity_W_per_m_K": null}, "structure": {"cell": {"a": 4.718, "b": 12.468, "c": 11.308, "beta": 110.67}, "sites": [["Li", "4e", 0.0414, 0.1179, 0.1938], ["Li", "4e", 0.2861, 0.5498, 0.0978], ["O", "4e", -0.0723, 0.2148, 0.4844], ["O", "4e", 0.1924, 0.767, 0.9542], ["O", "4e", 0.051, 0.4984, 0.4571], ["O", "4e", 0.1318, 0.0035, 0.4191], ["O", "4e", 0.2751, 0.4557, 0.8487], ["O", "4e", 0.335, 0.6207, 0.2688], ["O", "4e", 0.2349, 0.1839, 0.8022], ["O", "4e", 0.4156, 0.1309, 0.7739], ["O", "4e", 0.4091, 0.1483, 0.148]], "relaxed_in": "r²SCAN", "starting_structure": "a guess, made by putting other elements into another crystal's structure, and relaxing or resizing it with learned potentials"}, "ground_state": {"method": "r²SCAN", "program": "dft", "energy_above_hull_meV_per_atom": 93, "magnetic_order": "ferromagnetic", "kind_of_order_is_decided_in_this_method": false}, "notes_on_the_results": {"notes": ["The conductivity isn't settled, since the fitted force constants give imaginary phonons, among them one of 4i cm⁻¹ at q = (1/6, 0, 1/4) (in the Brillouin zone of P2_1/c), with 92% of its kinetic energy on O (21% on O7 and 19% on O8), which may be the fit's error or a real instability.", "With the imaginary modes simply left out, phono3py gives 3.6 W/(m K) at 600 K, as a mean over directions, with principal values from 0.79 to 7.2. That is by relaxation times and tunnelling, and without four-phonon scattering. It may be far off, and counts as no value. In our test in DFT, five real crystals with modes of up to 110i cm⁻¹ came out at 0.3 to 1.9 times their measured conductivities.", "In its harmonic spectrum, by frozen waves, a mode at Γ or on the zone's boundary is too soft, beside the calculation's noise, to be sure of its frequency or that it's real.", "The remaining notes are on the crystal's structure and ground state.", "The crystal's relaxation moved far from the starting structure.", "The magnetic order is undecided, since the lowest states are too close to rank with confidence.", "The gap depends on the order: in r²SCAN and on the same k-points, another state, with opposed spins and no net moment, has a gap that is 0.20 eV wider."]}, "run_times": {"this_property": ["Drawing of randomly displaced supercells: 5 s on 4 vCPUs (AMD EPYC).", "r²SCAN single point, 74 runs (spin-polarised): from 48 s (132 atoms, 2×2×2 k-mesh) to 13 min (220 atoms, 18 k-points) on 16 vCPUs, summing to 4.3 h.", "phono3py, harmonic phonons, after a fit of force constants to given forces (44 atoms, 81 q-points): 11 min on 16 vCPUs (AMD EPYC).", "phono3py, phonon Boltzmann transport by relaxation times with three-phonon scattering, after a fit of force constants to given forces (44 atoms, 81 q-points): 13 min on 16 vCPUs (Intel Xeon).", "Together these used 75 vCPU-hours."]}}